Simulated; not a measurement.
{"formula": "NdSBr", "space_group": "P2_1/c", "property": "surface energy and band edges", "of": {"face": "(0 1 0)", "termination": "S, with Br at 1.04 Å beneath it as cut"}, "method": {"name": "r²SCAN+rVV10 on a slab, with HSE06 for the band edges that are marked so", "program": "our DFT code", "known_error": "In our tests on ten faces, ionisation energies were on average 0.4 eV off in HSE06 and 0.8 in r²SCAN, and up to 1.1 and 1.7 too low (MgO), and seven faces' affinities 0.3 and 0.4 eV off on average, and up to 0.9 and 1.2; the surface energy is untested."}, "notes": ["The band edges are the crystal's own, and leave out the face's states in the gap.", "The cut isn't flat, but goes round some atoms.", "The cut breaks 8.4 Nd–S (2.80 to 2.82 Å) and 4.2 Nd–Br (3.05 Å) bonds per nm², for the two new faces together.", "The band edges leave out the 4f levels of Nd, which may really lie in the gap and set the ionisation energy or the affinity.", "The slab is bare and stoichiometric. A learned potential (PET-OMat) chose its cut and starting positions, from which r²SCAN+rVV10 relaxed it, with its middle held. A reconstruction may have been missed.", "The remaining notes are on the crystal's structure and ground state.", "Nd is calculated as trivalent, with its 4f electrons held in the core, so their moment and levels are left out. Its PAW file is pslibrary's, regenerated with an added f projector that was set by agreement with VASP.", "The gap in r²SCAN+rVV10 is usually too narrow, but the 4f levels that are left out, above all Pr's and Tb's, can really lie inside a wide gap, and make the real one narrower still."], "caution": "Some of these results are doubtful; see the notes after them.", "structure": {"cell": {"a": 6.948, "b": 7.085, "c": 6.921, "beta": 99.15}, "sites": [["Nd", "4e", 0.1824, 0.036, 0.289], ["S", "4e", 0.0553, 0.7402, 0.5076], ["Br", "4e", 0.4137, 0.1126, 0.7154]], "relaxed_in": "r²SCAN+rVV10", "starting_structure": "a measured one from the Crystallography Open Database", "slab": {"atoms": 36, "thickness_A": 21.3, "surface_cell": {"a": 6.92, "b": 6.95, "gamma": 99.1}}}, "values": {"surface_energy_J_per_m2": 0.9, "ionisation_energy_eV": 6.86, "electron_affinity_eV": 3.95, "ionisation_energy_hse06_eV": 7.24, "electron_affinity_hse06_eV": 3.74, "gap_at_face_eV": 2.49, "filled_surface_states_above_valence_top_eV": 0.42, "tensile_surface_stress_averaged_over_directions_N_per_m": -0.2, "outer_atoms_move_out_from_slab_middle_A": {"S": -0.21}}, "ground_state": {"method": "r²SCAN+rVV10", "program": "our DFT code", "energy_above_hull_meV_per_atom": 0, "magnetic_order_without_4f_moments": "none"}, "notes_on_the_results": {"notes": ["Another cut of this face, which the learned potential puts about as low or lower, wasn't calculated to the end or failed a check."]}, "run_times": {"this_property": ["The learned potential PET-OMat, first guess at the structure, which DFT may not use (12 atoms): 7 s on 4 vCPUs (Intel Xeon).", "The learned potential PET-OMat, screening and relaxations of candidate slabs, 3 runs (at most 128 atoms): from 37 s (1 face) to 4.8 min (14 faces) on 16 vCPUs (AMD EPYC), summing to 6.5 min.", "Our DFT code, r²SCAN+rVV10 relaxation in a fixed cell, 7 runs (cell with vacuum): from 17 s (24 atoms, 9 k-points, 5 steps) to 33 s (24 atoms, 9 k-points, 10 steps) on 16 vCPUs (AMD EPYC), summing to 3.1 min.", "Our DFT code, r²SCAN+rVV10 single point, 7 runs: from 9 s (12 atoms, 45 k-points) to 28 s (24 atoms, 4 k-points, cell with vacuum) on 4 vCPUs (AMD EPYC), summing to 2.2 min.", "Our DFT code, r²SCAN+rVV10 single point, 6 runs (9 k-points, cell with vacuum): from 12 s (24 atoms) to 22 s (36 atoms) on 16 vCPUs (AMD EPYC), summing to 92 s.", "Our DFT code, r²SCAN+rVV10 single point with band energies, 3 runs (36 atoms, 9 k-points, cell with vacuum): from 35 s (bands at 16 k-points) to 49 s (bands at 20 k-points) on 16 vCPUs (AMD EPYC), summing to 2.1 min.", "Our DFT code, r²SCAN+rVV10 single point with band energies, 2 runs (12 atoms, bands at 1 k-point): 9 s (3×3×3 k-mesh) and 10 s (36 k-points) on 4 vCPUs (AMD EPYC).", "Our DFT code, HSE06 single point with band energies (12 atoms, 36 k-points, bands at 4 k-points): 2.5 min on 16 vCPUs (AMD EPYC).", "Our DFT code, HSE06 single point, 3 runs (24 atoms, 4 k-points, cell with vacuum): 3.0 to 7.9 min each on 16 vCPUs (AMD EPYC), summing to 18 min.", "Together these used 9.1 vCPU-hours.", "These runs were for 4 cuts of its faces together."]}}